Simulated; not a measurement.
{"formula": "Na6InSn2", "space_group": "R-3m", "property": "relaxed structure and formation energy", "method": {"name": "r²SCAN", "program": "dft", "known_error": "On alloys and other crystals with few anions or none in our tests, it missed measured formation enthalpies by 0.05 eV per atom and volumes by 1.5% on average. Its competing phases and elements may have used any of our builds. Put on one zero, their energies agreed within 0.13 meV per atom in nine of ten, but about one magnetic run in fifty ended in another state."}, "notes": ["A learned potential took the relaxation's first steps, and DFT finished it. No distortion of lower symmetry was looked for, except any that an order of spins or orbitals brings, so the crystal may be unstable against one.", "The values with spin–orbit coupling rest on a further run, with no atom moved. All the others leave it out.", "The hull is built from a list of measured and predicted phases of these elements, in the same method. Most of those were relaxed by a learned potential and then loosely by DFT, which in a few left the potential's cell as it was.", "The states at the Fermi level are averaged over about 0.1 eV.", "A label such as Na1 counts that element's sites, in the structure's order.", "The formation energy is relative to bcc Na, tetragonal In and grey Sn.", "Our list of phases has no other structure of this formula, so none was compared.", "r²SCAN puts grey tin, the reference for Sn, about 0.1 eV per atom too far below white tin, the metal (against the real difference in Mehl et al., arXiv:2010.07168). So a metal's formation energy can be about 0.1 eV too high for each Sn atom, as our fit to measured intermetallics also finds, with a wide scatter. That changes its energy above the hull only where elemental Sn is a competing phase."], "structure": {"cell": {"a": 5.49, "c": 30.697}, "sites": [["Na", "6c", 0, 0, 0.1935], ["Na", "6c", 0, 0, 0.2964], ["Na", "6c", 0, 0, 0.418], ["In", "3a", 0, 0, 0], ["Sn", "6c", 0, 0, 0.0907]], "relaxed_in": "r²SCAN", "before_relaxation": {"source": "a calculated one from the Alexandria database", "space_group": "R-3m", "cell": {"a": 5.512, "c": 31.103}, "sites": [["Na", "6c", 0, 0, 0.1936], ["Na", "6c", 0, 0, 0.2974], ["Na", "6c", 0, 0, 0.4198], ["In", "3a", 0, 0, 0], ["Sn", "6c", 0, 0, 0.0911]]}}, "values": {"formation_energy_eV_per_atom": -0.224, "energy_above_hull_meV_per_atom": 19, "cohesive_energy_eV_per_atom": 1.93, "band_gap_eV": 0.0, "states_at_fermi_level_per_eV_per_atom": 0.34, "unenhanced_sommerfeld_coefficient_mJ_per_K2_per_mol_of_atoms": 0.8, "density_g_per_cm3": 3.05, "volume_Å3_per_atom": 29.68, "magnetic_order": "none", "formation_energy_with_spin_orbit_eV_per_atom": -0.227, "band_gap_with_spin_orbit_eV": 0.0, "states_at_fermi_level_with_spin_orbit_per_eV_per_atom": 0.33, "dimensions_of_bonding": 3, "is_polar": false, "nearest_neighbours_Å": {"In–Sn": 2.78, "Na–Sn": 3.15, "Na–Na": 3.16}, "neighbours": {"Na1": "4 Sn (1 at 3.15 and 3 at 3.51 Å) and 7 Na (1 at 3.16, 3 at 3.57 and 3 at 3.59 Å)", "Na2": "8 Na at 3.16 to 3.90 Å, 3 In at 3.37 Å and 3 Sn at 3.57 Å", "Na3": "3 Sn at 3.18 Å and 7 Na (3 at 3.49, 3 at 3.59 and 1 at 3.73 Å)", "In": "2 Sn at 2.78 Å (180° apart) and 6 Na at 3.37 Å", "Sn": "1 In at 2.78 Å and 10 Na at 3.15 to 3.57 Å"}, "lowest_mixture_of_other_formulas": [{"formula": "Na5Sn2", "space_group": "R-3m", "share_of_atoms": 0.778, "formation_energy_eV_per_atom": -0.241, "structure_is_from": "the Materials Project"}, {"formula": "NaIn", "space_group": "Fd-3m", "share_of_atoms": 0.222, "formation_energy_eV_per_atom": -0.254, "structure_is_from": "the Materials Project"}], "energy_above_that_mixture_meV_per_atom": 19}, "notes_on_the_results": {"notes": ["The relaxed crystal is itself among the listed phases, one from Alexandria.", "No moments survive from a start with parallel spins."]}, "run_times": {"relaxation_and_ground_state": ["The learned potential PET-MAD, first guess at the structure, which DFT may not use (9 atoms): 12 s on 4 vCPUs (AMD EPYC).", "r²SCAN single point, 4 runs (9 atoms): from 5 s (196 k-points, light settings) to 14 s (392 k-points) on 4 vCPUs (Intel Xeon), summing to 38 s.", "r²SCAN relaxation (9 atoms, 196 k-points, 4 steps): 7 s on 16 vCPUs (Intel Xeon).", "r²SCAN single point with band energies (9 atoms, 196 k-points, bands at 98 k-points): 9 s on 16 vCPUs (Intel Xeon).", "r²SCAN single point with density of states (9 atoms, 81 k-points, 648-point k-mesh for the density of states): 16 s on 4 vCPUs (Intel Xeon).", "r²SCAN+SOC single point with density of states (9 atoms, 81 k-points, 648-point k-mesh for the density of states): 18 s on 16 vCPUs (Intel Xeon).", "Together these used 13 vCPU-minutes."]}}